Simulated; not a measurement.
{"formula": "Ag4SnF10", "space_group": "I4/m", "property": "magnetic ordering temperature, exchange couplings and magnons", "method": {"name": "r²SCAN linear response, with a classical Monte Carlo", "program": "The DFT code and UppASD 6.0.2"}, "notes": ["These values belong to the calculated collinear order, which may well not be the real one, and another order would have others.", "The spins are turned slightly, with all the electrons free to relax, and the energy is mapped on E = −Σ J e·e over pairs of unit vectors, so a positive J favours parallel spins.", "The Curie–Weiss temperature is much rougher than an ordering temperature, and can have the wrong sign where couplings compete.", "A coupling's neighbours are the number of such pairs that an atom of its first site has, on average.", "An element's sites are numbered as they come in the structure.", "The values leave out spin–orbit coupling.", "The remaining notes are on the crystal's structure and ground state.", "Without a U, r²SCAN can turn an insulating oxide or halide with moments into a metal.", "r²SCAN can give a metal moments that are too large, or that the real one lacks, and can choose the wrong order."], "caution": "Some of these results are doubtful; see the notes after them.", "values": {"curie_temperature_K": 56, "mean_field_temperature_K": 186, "curie_weiss_temperature_K": 186, "model_keeps_the_order": true, "magnon_bandwidth_meV": 345, "spin_wave_stiffness_meV_Å2": 137, "exchange_stiffness_pJ_per_m": 0.55, "mean_spins_with_what_they_induce_μB": {"Ag": 0.5}, "chief_couplings": [{"pair": "Ag–Ag", "distance_Å": 3.71, "neighbours": 1, "J_meV": 34.8}, {"pair": "Ag–Ag", "distance_Å": 3.76, "neighbours": 4, "J_meV": 2.3}, {"pair": "Ag–Ag", "distance_Å": 3.82, "neighbours": 2, "J_meV": 0.37}, {"pair": "Ag–Ag", "distance_Å": 4.0, "neighbours": 2, "J_meV": 1.0}, {"pair": "Ag–Ag", "distance_Å": 5.4, "neighbours": 2, "J_meV": 1.0}, {"pair": "Ag–Ag", "distance_Å": 5.4, "neighbours": 1, "J_meV": 0.2}]}, "structure": {"cell": {"a": 8.589, "c": 5.395}, "sites": [["Ag", "8h", 0.1978, 0.4134, 0], ["Sn", "2a", 0, 0, 0], ["F", "4d", 0, 0.5, 0.25], ["F", "16i", 0.1147, 0.1645, 0.2258]], "relaxed_in": "r²SCAN", "starting_structure": "a calculated one from the Alexandria database"}, "ground_state": {"method": "r²SCAN", "program": "dft", "energy_above_hull_meV_per_atom": 69, "magnetic_order": "ferromagnetic", "kind_of_order_is_decided_in_this_method": false}, "notes_on_the_results": {"notes": ["An oxide or a halide without a gap is often a false metal, whose couplings can be far from the real crystal's.", "In this calculation it is a metal. The moment on F1 (0.17 μB) counts as induced, and not as a spin. Induced moments are by Hirshfeld's partitioning. Divalent silver is like divalent copper, for which KCuF₃ came out over four times too warm, and it has hardly been tested here.", "All of one atom's couplings add up to: Ag +48.1 meV. The model fades them out between 12 and 24 Å, and each sum is of the faded ones, though the chief couplings are given whole.", "In the model this order is stable against every small turn, so no spiral, canting or other order lies lower.", "Moments this small change their size as they turn, which the model leaves out, so the temperatures may be wrong by a factor of two or more.", "The magnons are from linear spin-wave theory without anisotropy. Their stiffness is the geometric mean of three principal values that run from 98 to 260 meV Å². The higher magnons would be broadened by the electrons' spin flips. The model holds these small moments at a fixed size, so its magnons may be far off.", "The response is on a k-mesh of 648 points, with a smearing of 0.1 eV.", "A metal's distant couplings converge slowly. In our test on 142 metals of up to 16 atoms, by the force theorem, a k-mesh 1.5 times as fine, with the couplings faded out by 36 Å, changed the mean-field temperature by a median 1%. It changed those stiffnesses and magnon speeds that we would give as values by a median 3%, and one in ten by over 14%, and it reversed the order's stability against small turns in 9 of the metals.", "The remaining notes are on the crystal's structure and ground state.", "The magnetic order is undecided, since the lowest states are too close to rank with confidence.", "The ground state's Fermi level lies about 0.2 eV below a gap of about 1.6 eV, with 2 holes between them for every 15 atoms."]}, "run_times": {"this_property": ["r²SCAN single point (15 atoms, 96 k-points, spin-polarised, light settings): 13 s on 4 vCPUs (AMD EPYC).", "r²SCAN single point with exchange couplings (15 atoms, 648 k-points, spin-polarised): 3.1 min on 16 vCPUs (Intel Xeon).", "UppASD, classical Heisenberg Monte Carlo temperature scan with the model's ground state and spin waves (4 spins and 2,334 couplings per cell, supercells of some thousands of spins): 2.7 min on 2 vCPUs (Intel Xeon).", "Together these used 55 vCPU-minutes."]}}